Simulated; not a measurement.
{"formula": "CrGeTe4", "space_group": "Imma", "property": "relaxed structure and formation energy", "method": {"name": "r²SCAN+rVV10", "program": "dft"}, "notes": ["A learned potential took the relaxation's first steps, and DFT finished it. No distortion of lower symmetry was looked for, except any that an order of spins or orbitals brings, so the crystal may be unstable against one.", "The values with spin–orbit coupling rest on a further run, with no atom moved and the spins started along c. All the others leave it out.", "The hull is built from a list of measured and predicted phases of these elements, in the same method. Most of those were relaxed by a learned potential and then loosely by DFT, which in a few left the potential's cell as it was.", "In our tests the cohesive energies of 22 transition metals missed by 0.4 eV per atom on average, and a compound carries its elements' errors in proportion.", "The states at the Fermi level are averaged over about 0.1 eV.", "A label such as Te1 counts that element's sites, in the structure's order.", "Our list of phases has no other structure of this formula, so none was compared.", "r²SCAN+rVV10 can give a metal moments that are too large, or that the real one lacks, and can choose the wrong order."], "caution": "Some of these results are doubtful; see the notes after them.", "structure": {"cell": {"a": 7.597, "b": 7.798, "c": 11.232}, "sites": [["Cr", "4c", 0.25, 0.25, 0.25], ["Ge", "4a", 0, 0, 0], ["Te", "8h", 0, 0.0049, 0.2481], ["Te", "8i", 0.2318, 0.25, 0.4888]], "relaxed_in": "r²SCAN+rVV10", "before_relaxation": {"source": "a calculated one from the Alexandria database", "space_group": "Imma", "cell": {"a": 7.632, "b": 7.794, "c": 11.495}, "sites": [["Cr", "4c", 0.25, 0.25, 0.25], ["Ge", "4a", 0, 0, 0], ["Te", "8h", 0, 0.0068, 0.2457], ["Te", "8i", 0.2269, 0.25, 0.4828]]}}, "values": {"formation_energy_eV_per_atom": -0.145, "energy_above_hull_meV_per_atom": 106, "cohesive_energy_eV_per_atom": 3.12, "band_gap_eV": 0.0, "states_at_fermi_level_per_eV_per_atom": 0.55, "unenhanced_sommerfeld_coefficient_mJ_per_K2_per_mol_of_atoms": 1.29, "density_g_per_cm3": 6.34, "volume_Å3_per_atom": 27.72, "magnetic_order": "ferromagnetic", "kind_of_order_is_decided_in_this_method": false, "net_moment_μB_per_formula_unit": 2.23, "formation_energy_with_spin_orbit_eV_per_atom": -0.153, "band_gap_with_spin_orbit_eV": 0.0, "states_at_fermi_level_with_spin_orbit_per_eV_per_atom": 0.56, "dimensions_of_bonding": 3, "is_polar": false, "nearest_neighbours_Å": {"Cr–Te": 2.69, "Ge–Te": 2.79}, "neighbours": {"Cr": "6 Te at 2.69 Å [CrTe₆ octahedron]", "Ge": "6 Te (2 at 2.79 and 4 at 2.82 Å) [GeTe₆ octahedron, angles 87 to 93°]", "Te1": "2 Cr at 2.69 Å and 1 Ge at 2.79 Å", "Te2": "1 Cr at 2.69 Å and 2 Ge at 2.82 Å"}, "shortest_distances_of_other_pairs_Å": {"Cr–Cr": 3.8, "Ge–Ge": 3.9, "Cr–Ge": 3.91}, "lowest_mixture_of_other_formulas": [{"formula": "CrGeTe3", "space_group": "R-3", "share_of_atoms": 0.833, "formation_energy_eV_per_atom": -0.301, "structure_is_from": "the Materials Project"}, {"formula": "Te", "share_of_atoms": 0.167}], "energy_above_that_mixture_meV_per_atom": 106}, "notes_on_the_results": {"notes": ["Through its 6 Te, Cr shares edges with 2 Cr and 4 Ge. Through its 6 Te, Ge shares edges with 4 Cr and 2 Ge.", "The formation energy is relative to antiferromagnetic bcc Cr, diamond Ge and trigonal Te.", "The magnetic order is undecided, since the lowest states are too close to rank with confidence."], "on_the_method": {"known_error": "On compounds with a large volume per atom in our tests, it missed measured formation enthalpies by 0.06 eV per atom and volumes by 1.7% on average. Its competing phases and elements may have used any of our builds. Put on one zero, their energies agreed within 0.13 meV per atom in nine of ten, but about one magnetic run in fifty ended in another state."}}, "run_times": {"relaxation_and_ground_state": ["The learned potential PET-OMat, first guess at the structure, which DFT may not use (12 atoms): 11 s on 4 vCPUs (AMD EPYC).", "r²SCAN+rVV10 single point, 2 runs (12 atoms): 15 s (3×3×3 k-mesh, spin-polarised) and 21 s (144 k-points, light settings) on 4 vCPUs (Intel Xeon).", "r²SCAN+rVV10 single point, 15 runs (spin-polarised): from 10 s (12 atoms, 192 k-points, light settings) to 2.6 min (48 atoms, 80 k-points) on 16 vCPUs, summing to 8.8 min.", "r²SCAN+rVV10 relaxation, 4 runs (spin-polarised): from 42 s (12 atoms, 5×5×5 k-mesh, 10 steps) to 2.3 min (24 atoms, 64 k-points, 7 steps) on 16 vCPUs, summing to 6.8 min.", "r²SCAN+rVV10 single point with band energies (12 atoms, 320 k-points, bands at 102 k-points, spin-polarised): 51 s on 16 vCPUs (AMD EPYC).", "r²SCAN+rVV10 single point with density of states (12 atoms, 4×4×4 k-mesh, 8×8×8 k-mesh for the density of states, spin-polarised): 19 s on 16 vCPUs (AMD EPYC).", "r²SCAN+rVV10+SOC single point with density of states (12 atoms, 4×4×4 k-mesh, 8×8×8 k-mesh for the density of states): 62 s on 16 vCPUs (AMD EPYC).", "Together these used 4.8 vCPU-hours."]}}